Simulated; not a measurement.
{"formula": "Sr2Ca2Pt3", "space_group": "R-3m", "property": "optical response and colour of a metal", "method": {"name": "r²SCAN", "program": "dft", "known_error": "In our tests on 21 metals, its reflectance near 633 nm missed the measured one by 4 percentage points in the median, but by 19 to 28 in copper, TiN and AuAl₂, and in an earlier test by 38 in VN."}, "notes": ["The spectrum is that of independent particles, without local fields or spin–orbit coupling. The free electrons' damping isn't calculated, but taken as 0.1 eV. The transitions between bands are smeared by 0.1 eV, and their lifetimes, which would smooth peaks and dips, are left out.", "A reflectance is a flat surface's at normal incidence, and the colour is that of its mirror reflection in daylight. They and ε are means over polarisations. The film is free-standing and has that mean ε, and the sunlight is AM1.5G. The sphere is far smaller than the wavelength, and a value for a range is a mean over photon energy.", "The lowest plasmon is taken as the first energy at which ε₁ rises through zero with an ε₂ under 2, or under 5 if that zero is sharp. The strongest peak of energy loss can lie far higher. Over 8 eV ε₁ often grazes zero, so the plasmon can be many eV wide, and another zero could have counted. Its energy hasn't been tested against measurement."], "structure": {"cell": {"a": 4.968, "c": 25.451}, "sites": [["Sr", "6c", 0, 0, 0.1224], ["Ca", "6c", 0, 0, 0.3712], ["Pt", "3a", 0, 0, 0], ["Pt", "6c", 0, 0, 0.2543]], "relaxed_in": "r²SCAN", "starting_structure": "a calculated one from the Alexandria database"}, "values": {"unscreened_plasma_energy_of_free_electrons_eV": 2.38, "polarisation_of_plasmon_and_onset": "none, as they are those of the mean ε", "lowest_plasmon_eV": 10.34, "interband_onset_eV": null, "reflectance_percent": {"450 nm": 54, "550 nm": 53, "633 nm": 49, "650 nm": 49}, "permittivity_at_633_nm": {"ε1": 1.4, "ε2": 16}, "interband_ε2": {"0.5 eV": 48, "0.75 eV": 45, "1 eV": 28, "1.25 eV": 16, "1.5 eV": 13, "2 eV": 16, "3 eV": 7.8, "5 eV": 4.3}, "colour_CIELAB": {"L*": 77, "a*": -3, "b*": -3, "C*": 4}, "sunlight_absorbed_by_an_opaque_piece_percent": 46, "daylight_through_a_10_nm_film_percent": 27, "width_of_hyperbolic_range_eV": 0.0, "absorption_of_a_small_sphere_in_water_um2_per_um3": {"400 to 700 nm": 21, "700 to 1350 nm": 7.6}, "mean_interband_ε2_from_800_to_2500_nm": 29}, "ground_state": {"method": "r²SCAN", "program": "dft", "energy_above_hull_meV_per_atom": 59, "magnetic_order": "none"}, "notes_on_the_results": {"notes": ["The mean ε₁ first rises through zero at 0.40 eV, but with an ε₂ of 58 that is too damped to count as a plasmon. The lowest zero that is sharp, or has little loss, is the plasmon at 10.34 eV.", "Up to 8 eV, the mean ε₂ of the transitions between bands has local peaks of 18 at 2.2 eV and 5.8 at 6.0 eV. It is already over 1 at 0.3 eV, the lowest energy that is looked at, so no onset is given. A clear window, in which it stays under 1 just above the plasmon, is looked for only where the plasmon lies under 5 eV.", "At 633 nm, depending on the polarisation, it reflects 46% across c and 53% along c, a contrast of 6 points by the unrounded values.", "Between 0.5 and 5 eV, a small sphere of it in water absorbs with its most prominent peak at 3.52 eV, where its cross-section for each volume is 80 μm² per μm³ and ε is −2.6 + 3.8i for the polarisation that absorbs most. The sphere's plasmon needs ε₁ near −3.5 and a small ε₂.", "From 1.12 eV to 1.53 eV, ε₁ is negative for one polarisation and positive for another, and that is the widest of several such stretches. But to count as hyperbolic it has to be larger in size than ε₂ in both, and no such range is 0.05 eV wide. Within that stretch it comes nearest at 1.33 eV, where ε is −6.1 + 16i across c and 5.1 + 13i along c."]}, "run_times": {"this_property": ["r²SCAN single point with independent-particle optics (7 atoms, 392 k-points, 134 bands, k·p interpolation between the k-points): 82 s on 4 vCPUs (AMD EPYC)."]}}